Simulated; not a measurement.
{"formula": "ZnSiSb2", "space_group": "I-42d", "property": "point defect", "of": {"defect": "interstitial H"}, "method": {"name": "HSE06 supercell at one k-point, with the atoms held where r²SCAN+rVV10 left them after a search in PBEsol, and corrected for its size", "program": "VASP 6.6.1, with our DFT code for the band gap and the permittivities, and pydefect 0.10.1 for the correction", "known_error": "Hydrogen's levels were 0.09 eV from measured ones on average in eight semiconductors."}, "notes": ["Charges from +1 to −1 were calculated, in a supercell of 48 atoms whose images lie 11.2 Å apart. There, at one mean-value k-point, away from Γ, VASP relaxed ten defect structures with PBEsol, and then, with r²SCAN+rVV10, the best at each charge that the defect held. A relaxation stops, often at its first step in the second functional, once it is predicted to gain under 4 meV more in the first or 8 meV in the second, and that gain is counted. One that runs out of steps may have up to 50 meV left. The size correction (after Kumagai and Oba) uses a static permittivity of 14.8 to 15.1 by axis.", "Only its likeliest places were calculated, so a lower one may have been missed. Only the nearest neighbours are listed, so longer bonds may be left out.", "The remaining notes are on the crystal's structure and ground state.", "Without spin–orbit coupling, a narrow gap in r²SCAN+rVV10 of a compound of Sb, Te, Hg or Tl can be too wide as well as too narrow.", "With spin–orbit coupling a gap in r²SCAN+rVV10 is usually too narrow, so it needn't be nearer the real one than the gap without."], "values": {"host_band_gap_eV": 1.18, "stable_charges": [1, -1], "transition_levels": [{"charges": "+1/-1", "above_valence_band_eV": 0.39, "below_conduction_band_eV": 0.78}]}, "structure": {"cell": {"a": 6.038, "c": 11.898}, "sites": [["Zn", "4a", 0, 0, 0], ["Si", "4b", 0, 0, 0.5], ["Sb", "8d", 0.2541, 0.25, 0.125]], "relaxed_in": "r²SCAN+rVV10", "starting_structure": "a calculated one from the Alexandria database"}, "ground_state": {"method": "r²SCAN+rVV10", "program": "our DFT code", "energy_above_hull_meV_per_atom": 40, "magnetic_order": "none"}, "notes_on_the_results": {"notes": ["VASP then ran HSE06 on three of the defect's structures and on the perfect cell, with the atoms held. Those are the states that were stable in r²SCAN or might become so, and the hybrid hasn't tested any other charge. The valence-band top is the perfect cell's highest level, moved by r²SCAN's step from its k-point to the true top, and the gap of 1.2 eV is HSE06's by our DFT code. These values leave out spin–orbit coupling, which narrows the ground state's gap by 0.19 eV.", "As the Fermi level rises through the gap, the defect's charge goes from +1 to −1. (+1/−1) lies 0.39 eV above the valence-band top and 0.78 eV below the conduction-band bottom. It takes more than one electron at once (negative U), and there the charge 0 lies 0.38 eV higher by a hydrogen-like estimate.", "Counting from the valence-band top, the study from r²SCAN+rVV10's energies, in the same gap, has (+1/−1) at 0.25 eV.", "At a charge of +1, it has 1 Sb at 1.74 Å and 1 Zn at 1.80 Å. At a charge of −1, it has 1 Si at 1.50 Å, and one Si atom has moved 0.8 Å towards it."]}, "run_times": {"this_property": ["Our DFT code, r²SCAN single point, 2 runs (8 atoms): 7 s (75 k-points) and 12 s (200 k-points) on 4 vCPUs (AMD EPYC).", "Our DFT code, r²SCAN single point with band energies, 2 runs (8 atoms, 5×5×5 k-mesh): 12 s (bands at 24 k-points) and 17 s (bands at 70 k-points) on 4 vCPUs (AMD EPYC).", "Our DFT code, HSE06 single point with band energies (8 atoms, 75 k-points, bands at 5 k-points): 73 s on 16 vCPUs (Intel Xeon).", "Our DFT code, r²SCAN single point with band energies (8 atoms, 5×5×5 k-mesh, bands at 4 k-points): 13 s on 4 vCPUs (Intel Xeon).", "Our DFT code, r²SCAN DFPT Γ-point phonons, permittivity and Born charges with their ground state (8 atoms, 5×5×5 k-mesh, 9×9×9 k-mesh for the density and further k-points of its own for the field's response): 2.8 min on 16 vCPUs (Intel Xeon).", "pydefect, finite-size charge corrections, 12 runs: 2 to 3 s each on 4 vCPUs (AMD EPYC), summing to 30 s.", "Its runs, timed or not, include those on the perfect crystal, and the semilocal search for the defect's structures."]}}